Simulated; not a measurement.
{"formula": "ZnAs2", "space_group": "P2_1/c", "property": "point defect", "of": {"defect": "Zn vacancy", "site": ["Zn", "4e", 0.0817, 0.2493, 0.3946]}, "method": {"name": "HSE06 supercell at one k-point, with the atoms held where r²SCAN left them after a search in PBEsol, and corrected for its size", "program": "VASP 6.6.1, with our DFT code for the band gap and the permittivities, and pydefect 0.10.1 for the correction", "known_error": "This sort of defect wasn't checked systematically, but donors' levels deeper than 0.1 eV were 0.3 eV from measured ones on average, and anion vacancies' 0.5 eV."}, "caution": "Some of these results are doubtful; see the notes after them.", "structure": {"cell": {"a": 9.274, "b": 7.69, "c": 8.015, "beta": 102.48}, "sites": [["Zn", "4e", 0.0817, 0.2493, 0.3946], ["Zn", "4e", 0.3888, 0.6002, 0.2232], ["As", "4e", 0.067, 0.7442, 0.8924], ["As", "4e", 0.2377, 0.5127, 0.4329], ["As", "4e", 0.2434, 0.5082, 0.9364], ["As", "4e", 0.3852, 0.5759, 0.7194]], "relaxed_in": "r²SCAN", "starting_structure": "a measured one from the Crystallography Open Database"}, "values": {"host_band_gap_eV": 0.91, "stable_charges": [0, -1, -2], "further_charges_may_be_stable": true, "transition_levels": [{"charges": "0/-1", "above_valence_band_eV": null, "below_conduction_band_eV": null}, {"charges": "-1/-2", "above_valence_band_eV": 0.76, "below_conduction_band_eV": 0.16}]}, "ground_state": {"method": "r²SCAN", "program": "our DFT code", "energy_above_hull_meV_per_atom": 0, "magnetic_order": "none"}, "notes_on_the_results": {"notes": ["Charges from +2 to −2 were calculated, in a supercell of 48 atoms whose images lie 10.9 Å apart. There, at one mean-value k-point, away from Γ, VASP relaxed 14 defect structures with PBEsol, and then, with r²SCAN, the best at each charge that the defect held. A relaxation stops, often at its first step in the second functional, once it is predicted to gain under 4 meV more in the first or 8 meV in the second, and that gain is counted. One that runs out of steps may have up to 50 meV left. The size correction (after Kumagai and Oba) uses a static permittivity of 11.2 to 12.5 by axis, from our DFT code's perturbation theory with r²SCAN. That functional gives this crystal a direct gap of only 0.52 eV, so the permittivity is a rough one, from a coarse k-mesh that avoids the points of high symmetry. Of two sites it is on the one that is lowest at a charge of 0, by 0.34 eV in PBEsol. Its other charges were started only there, and on another site its levels may differ.", "VASP then ran HSE06 on three of the defect's structures and on the perfect cell, with the atoms held. Those are the states that were stable in r²SCAN or might become so, and the hybrid hasn't tested any other charge. The valence-band top is the perfect cell's highest level, moved by r²SCAN's step from its k-point to the true top, and the gap of 0.9 eV is HSE06's by our DFT code.", "A carrier is widely spread in the hybrid. In so small a cell its exchange with itself and the size correction then make its level too deep, so that isn't settled. In our tests such acceptors came out 0.15 to 0.35 eV deeper than measured.", "As the Fermi level rises through the gap, the defect's charge goes from 0 to −1, then −2. (0/−1) isn't settled, and came out 0.33 eV above the valence-band top and 0.58 eV below the conduction-band bottom. (−1/−2) lies 0.76 eV above the valence-band top and 0.16 eV below the conduction-band bottom. No positive state was found to be stable in the gap.", "Counting from the valence-band top, the study from r²SCAN's energies, in the same gap, has (0/−1) at 0.16 eV; (−1/−2) at 0.54 eV.", "At a charge of 0, its 4 nearest As (at first 2.41 to 2.47 Å away) move about 0.2 Å inwards. At a charge of −1, with one unpaired electron and 51% of the atoms' spin on two As, its 4 nearest As (at first 2.41 to 2.47 Å away) move about 0.2 Å inwards. At a charge of −2, its 4 nearest As (at first 2.41 to 2.47 Å away) move about 0.2 Å inwards.", "At a charge of 0 a carrier has a wide orbital, which in so small a cell gains up to 0.12 eV too much by exchange with itself, so it may be bound that much less.", "That near the conduction-band bottom, and at so high a charge, (−1/−2) may not lie in the gap at all, given the error of the correction for the cell's size.", "The study in r²SCAN has these doubts, which the hybrid hasn't tested. Two or more of the vacancy's holes can bond the anions around it in many ways, and the search began from few of those. In our tests on cations' vacancies a wider one lowered some states by over 1 eV, and changed the stable charges of 25 of 38, mostly by adding a positive one low in the gap. So at the charges that hold that many holes the energy may be too high, and a stable charge or a level may be missing or wrong.", "The remaining notes are on the crystal's structure and ground state.", "At its size, the gap in r²SCAN is typically 20 to 40% too narrow, by our tests, and can be under half the real one."]}, "run_times": {"this_property": ["Our DFT code, r²SCAN single point (24 atoms, 3×3×3 k-mesh): 22 s on 4 vCPUs (AMD EPYC).", "Our DFT code, HSE06 single point with band energies (24 atoms, 30 k-points, bands at 2 k-points): 3.9 min on 32 vCPUs (AMD EPYC).", "Our DFT code, r²SCAN single point with band energies (24 atoms, 36 k-points, bands at 4 k-points): 10 s on 16 vCPUs (AMD EPYC).", "Our DFT code, r²SCAN DFPT permittivity and Born charges with their ground state (24 atoms, 18 k-points): 9.9 min on 16 vCPUs (AMD EPYC).", "Our DFT code, r²SCAN DFPT Γ-point phonons with their ground state (24 atoms, 18 k-points): 60 min on 16 vCPUs (AMD EPYC).", "pydefect, finite-size charge corrections, 14 runs: 2 to 3 s each on 4 vCPUs (AMD EPYC), summing to 30 s.", "Its runs, timed or not, include those on the perfect crystal, and the semilocal search for the defect's structures."]}}